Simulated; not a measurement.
{"formula": "Cd3TeS2", "space_group": "Fdd2", "property": "surface energy and band edges", "of": {"face": "(1 3 2)", "terminations": ["0.25 Cd (out of Cd3TeS2), with Cd3TeS2 at 1.98 Å beneath it as cut", "Cd2.75TeS2 (out of Cd3TeS2), with Cd3TeS2 at 2.14 Å beneath it as cut"]}, "method": {"name": "r²SCAN+rVV10 on a slab", "program": "dft"}, "notes": ["The cut shares one plane's atoms unevenly between the two sides, and a face that ends in a whole plane can have very different values.", "The cut breaks 5.1 Cd–S (2.53 to 2.57 Å) and 3.2 Cd–Te (2.79 to 2.80 Å) bonds per nm², for the two new faces together.", "The slab's two sides differ, so its energy and stress are their means, and any pair of numbers is in the order of the terminations.", "The slab is bare and stoichiometric. A learned potential (PET-OMat) chose its cut.", "The values leave out spin–orbit coupling.", "The remaining notes are on the crystal's structure and ground state.", "Without spin–orbit coupling, a narrow gap in r²SCAN+rVV10 of a compound of Sb, Te, Hg or Tl can be too wide as well as too narrow."], "caution": "Some of these results are doubtful; see the notes after them.", "structure": {"cell": {"a": 8.579, "b": 25.74, "c": 12.114}, "sites": [["Cd", "16b", 0.0005, 0.2406, 0], ["Cd", "16b", 0.0184, 0.4186, 0.5164], ["Cd", "16b", 0.0182, 0.0783, 0.511], ["Te", "16b", 0.0017, 0.3295, 0.1331], ["S", "8a", 0, 0, 0.1355], ["S", "8a", 0, 0, 0.6361], ["S", "16b", 0.0006, 0.164, 0.1334]], "relaxed_in": "r²SCAN+rVV10", "starting_structure": "a calculated one from the Alexandria database", "slab": {"atoms": 192, "thickness_A": 17.1, "surface_cell": {"a": 18.19, "b": 18.2, "gamma": 70.5}}}, "values": {"mean_surface_energy_J_per_m2": null, "ionisation_energy_eV": null, "electron_affinity_eV": null}, "ground_state": {"method": "r²SCAN+rVV10", "program": "dft", "energy_above_hull_meV_per_atom": 23, "magnetic_order": "none"}, "notes_on_the_results": {"notes": ["As cut, the slab has an electric field inside, from a polar cut or from charge that passes between its sides, and it wasn't relaxed. Another termination of this face needn't have one. Such a field tilts a slab's levels, and makes its energy depend on its thickness. So its figures are unreliable, and none is given as a value."], "on_the_method": {"known_error": "None applies, since it gives no value."}}, "run_times": {"this_property": ["The learned potential PET-OMat, first guess at the structure, which DFT may not use (24 atoms): 10 s on 4 vCPUs (Intel Xeon).", "The learned potential PET-OMat, screening and relaxations of candidate slabs, 3 runs (at most 128 atoms): from 71 s (1 face) to 6.4 min (15 faces) on 16 vCPUs (AMD EPYC), summing to 10 min.", "r²SCAN+rVV10 relaxation in a fixed cell (24 atoms, 9 k-points, cell with vacuum, 6 steps): 1.9 min on 4 vCPUs (Intel Xeon 6975P-C).", "r²SCAN+rVV10 relaxation in a fixed cell (72 atoms, 4 k-points, cell with vacuum, 6 steps): 87 s on 16 vCPUs (AMD EPYC).", "r²SCAN+rVV10 single point, 5 runs: from 38 s (24 atoms, 9 k-points, cell with vacuum) to 4.6 min (72 atoms, 4 k-points, cell with vacuum) on 4 vCPUs (Intel Xeon), summing to 9.4 min.", "r²SCAN+rVV10 relaxation in a fixed cell, 4 runs (cell with vacuum): from 50 s (48 atoms, 9 k-points, 5 steps) to 4.0 min (192 atoms, 1 k-point, 5 steps) on 16 vCPUs (AMD EPYC), summing to 10 min.", "r²SCAN+rVV10 single point, 9 runs: from 22 s (72 atoms, 1 k-point, cell with vacuum) to 8.4 min (192 atoms, 4 k-points, cell with vacuum) on 16 vCPUs (AMD EPYC), summing to 29 min.", "r²SCAN+rVV10 single point (24 atoms, 4 k-points, cell with vacuum): 24 s on 4 vCPUs (AMD EPYC).", "r²SCAN+rVV10 single point (192 atoms, 9 k-points, cell with vacuum): 5.7 min on 32 vCPUs (AMD EPYC).", "r²SCAN+rVV10 single point with band energies, 3 runs: from 14 s (24 atoms, 32 k-points, bands at 1 k-point) to 8.9 min (120 atoms, 4 k-points, bands at 14 k-points, cell with vacuum) on 16 vCPUs (AMD EPYC), summing to 11 min.", "r²SCAN+rVV10 single point with band energies (192 atoms, 4 k-points, bands at 8 k-points, cell with vacuum): 8.8 min on 32 vCPUs (AMD EPYC).", "r²SCAN+rVV10 single point with band energies (24 atoms, 15 k-points, bands at 1 k-point): 29 s on 4 vCPUs (AMD EPYC).", "HSE06 single point (24 atoms, 32 k-points): 54 s on 32 vCPUs (AMD EPYC).", "HSE06 single point, 3 runs (cell with vacuum): from 45 s (24 atoms, 4 k-points) to 5.1 min (120 atoms, 1 k-point) on 16 vCPUs (AMD EPYC), summing to 7.4 min.", "Together these used 27 vCPU-hours.", "These runs were for 4 cuts of its faces together."]}}